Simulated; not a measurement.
{"formula": "ZnNiF6", "space_group": "R-3", "property": "spin–orbit splittings at the band edges", "method": {"name": "r²SCAN with spin–orbit coupling", "program": "dft", "known_error": "In our tests on 11 semiconductors with no atom heavier than tellurium, r²SCAN's split-off energies were typically 5% under the measured ones (in Carrier and Wei, arXiv:cond-mat/0403409), while its gaps are usually too narrow, and its spin splittings have had only one test against measurement (Sakano et al., arXiv:1205.3005)."}, "notes": ["The bands, and so the gap, were made self-consistent with spin–orbit coupling, with no atom moved.", "The crystal has an inversion, which with time reversal keeps every level twofold, so no band's spins are split.", "Coordinates of k are in the reciprocal axes of the conventional cell.", "The remaining notes are on the crystal's structure and ground state.", "In a compound of low-spin Fe, Co or Ni without moments, the gap in r²SCAN+U can be too wide as well as too narrow."], "structure": {"cell": {"a": 4.839, "c": 13.084}, "sites": [["Zn", "3a", 0, 0, 0], ["Ni", "3b", 0, 0, 0.5], ["F", "18f", 0.0175, 0.3087, 0.5788]], "relaxed_in": "r²SCAN+U (U = 2.4 eV on Ni)", "starting_structure": "a calculated one from the Materials Project"}, "values": {"r²SCAN_gap_without_the_coupling_eV": 1.89, "r²SCAN_gap_with_the_coupling_eV": 1.89, "valence_top_at": "zone-boundary point k = (0, 0.5, 1)", "conduction_bottom_at": "zone-boundary point k = (0, 0.5, 1)", "valence_spin_splitting_meV": 0, "valence_spin_splitting_coefficient_α_eV_Å": 0, "conduction_spin_splitting_meV": 0, "conduction_spin_splitting_coefficient_α_eV_Å": 0}, "ground_state": {"method": "r²SCAN+U", "program": "dft", "energy_above_hull_meV_per_atom": 0, "magnetic_order": "none"}, "notes_on_the_results": {"notes": ["Without the coupling, neither edge is a threefold level that lies clear of the other bands, so no split-off energy is given."]}, "run_times": {"this_property": ["r²SCAN single point, 2 runs (8 atoms): 7 s (100 k-points) and 8 s (448 k-points) on 4 vCPUs (AMD EPYC).", "r²SCAN single point with band energies, 3 runs (8 atoms, 100 k-points): from 6 s (bands at 30 k-points) to 10 s (bands at 145 k-points) on 4 vCPUs (AMD EPYC), summing to 23 s.", "r²SCAN+SOC single point with band energies (8 atoms, 100 k-points, with a search for the band edges over many further k-points): 6 s on 16 vCPUs (AMD EPYC).", "Together these used 4.1 vCPU-minutes."]}}